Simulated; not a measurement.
{"series": "Loss of OtBu from M(OtBu)2 as a radical, in the gas", "what_changes": "the central atom, M", "about": "These values are gathered from the members' own records, and the series may have further members that aren't given here. A pair of members is compared in the methods that have both. The methods disagree on it if two put it in opposite orders, each by more than any stated margin, and it's otherwise too close to tell if one is within that margin. Signs are counted likewise. A percentage is null where the mean size is within the margin. Agreement between methods doesn't show that they're right.", "quantities": [{"quantity": "the reaction's enthalpy at 298 K, in kJ/mol", "methods_and_checks": ["Single points, in Gaussian bases, on PBE0-D3(BJ) structures, with shared vibrational and spin–orbit terms. CCSD(T) is in a triple-zeta basis, with MP2's correction to quadruple zeta. A member may never have been made. The check that follows covers only the members that are marked as within it. On 36 measured main-group bond enthalpies (nearly all to H, halogens or alkyls, and none of them to Ga or In), ωB97M-V is off by a mean of 10 kJ/mol (3.1%), and passes the marks that were set beforehand."], "members": [{"member": "Be(OtBu)2", "ωB97M-V": 525.1, "PBE0-D3(BJ)": 493.1, "r²SCAN-D4": 486.7, "ωB97M(2)": 512.6, "CCSD(T)": 525.6}, {"member": "Mg(OtBu)2", "ωB97M-V": 401.9, "PBE0-D3(BJ)": 370.9, "r²SCAN-D4": 371.2, "ωB97M(2)": 387.3, "CCSD(T)": 409.6}, {"member": "Ca(OtBu)2", "ωB97M-V": 410.0, "PBE0-D3(BJ)": 381.8, "r²SCAN-D4": 387.3, "ωB97M(2)": 399.7, "CCSD(T)": 416.1}, {"member": "Sr(OtBu)2", "ωB97M-V": 390.8, "PBE0-D3(BJ)": 363.6, "r²SCAN-D4": 367.4, "ωB97M(2)": 381.4, "CCSD(T)": 395.0}, {"member": "Ba(OtBu)2", "ωB97M-V": 399.1, "PBE0-D3(BJ)": 374.0, "r²SCAN-D4": 377.3, "ωB97M(2)": 389.1, "CCSD(T)": 393.9}, {"member": "Zn(OtBu)2", "ωB97M-V": 358.1, "PBE0-D3(BJ)": 340.2, "r²SCAN-D4": 340.1, "ωB97M(2)": 367.1, "CCSD(T)": 380.7}, {"member": "Cd(OtBu)2", "ωB97M-V": 294.8, "PBE0-D3(BJ)": 273.3, "r²SCAN-D4": 271.3, "ωB97M(2)": 297.6, "CCSD(T)": 302.5}, {"member": "Ge(OtBu)2", "ωB97M-V": 384.0, "PBE0-D3(BJ)": 368.8, "r²SCAN-D4": 368.6, "ωB97M(2)": 393.8, "CCSD(T)": 392.0}, {"member": "Sn(OtBu)2", "ωB97M-V": 344.4, "PBE0-D3(BJ)": 330.1, "r²SCAN-D4": 331.1, "ωB97M(2)": 354.1, "CCSD(T)": 353.6}, {"member": "Pb(OtBu)2", "ωB97M-V": 273.1, "PBE0-D3(BJ)": 262.2, "r²SCAN-D4": 263.4, "ωB97M(2)": 284.9, "CCSD(T)": 286.2}, {"member": "S(OtBu)2", "ωB97M-V": 271.7, "PBE0-D3(BJ)": 255.7, "r²SCAN-D4": 250.3, "ωB97M(2)": 275.4, "CCSD(T)": 274.0}, {"member": "Se(OtBu)2", "ωB97M-V": 242.9, "PBE0-D3(BJ)": 233.3, "r²SCAN-D4": 229.6, "ωB97M(2)": 254.3, "CCSD(T)": 252.0}, {"member": "Te(OtBu)2", "ωB97M-V": 239.1, "PBE0-D3(BJ)": 229.8, "r²SCAN-D4": 225.5, "ωB97M(2)": 251.1, "CCSD(T)": 250.6}], "agreement": {"margin": 4.0, "all methods": {"on_each_member's_sign": {"agree": 13, "disagree": 0}, "on_each_pair's_order": {"agree": 70, "disagree": 4, "too_close_to_tell": 4}}, "PBE0-D3(BJ) against ωB97M-V": {"on_each_member's_sign": {"agree": 13, "disagree": 0}, "on_each_pair's_order": {"agree": 73, "disagree": 1, "too_close_to_tell": 4}, "mean_difference": -19.9, "mean_absolute_difference_as_percent_of_the_mean_size": 5.7, "mean_absolute_difference_in_changes_between_members_as_percent_of_their_mean_size": 10.2}, "r²SCAN-D4 against ωB97M-V": {"on_each_member's_sign": {"agree": 13, "disagree": 0}, "on_each_pair's_order": {"agree": 72, "disagree": 0, "too_close_to_tell": 6}, "mean_difference": -20.4, "mean_absolute_difference_as_percent_of_the_mean_size": 5.8, "mean_absolute_difference_in_changes_between_members_as_percent_of_their_mean_size": 9.4}, "ωB97M(2) against ωB97M-V": {"on_each_member's_sign": {"agree": 13, "disagree": 0}, "on_each_pair's_order": {"agree": 72, "disagree": 3, "too_close_to_tell": 3}, "mean_difference": 1.03, "mean_absolute_difference_as_percent_of_the_mean_size": 2.8, "mean_absolute_difference_in_changes_between_members_as_percent_of_their_mean_size": 12.8}, "CCSD(T) against ωB97M-V": {"on_each_member's_sign": {"agree": 13, "disagree": 0}, "on_each_pair's_order": {"agree": 72, "disagree": 0, "too_close_to_tell": 6}, "mean_difference": 7.45, "mean_absolute_difference_as_percent_of_the_mean_size": 2.4, "mean_absolute_difference_in_changes_between_members_as_percent_of_their_mean_size": 7.8}}}, {"quantity": "the length of the bond that breaks, in Å", "methods_and_checks": ["Relaxed in PBE0-D3(BJ), in the DFT code. On 33 measured gas-phase bond lengths, PBE0-D3(BJ) is off by a mean of 0.009 Å (0.5%), and passes the marks that were set beforehand."], "members": [{"member": "Be(OtBu)2", "PBE0-D3(BJ)": 1.416}, {"member": "Mg(OtBu)2", "PBE0-D3(BJ)": 1.758}, {"member": "Ca(OtBu)2", "PBE0-D3(BJ)": 2.024}, {"member": "Sr(OtBu)2", "PBE0-D3(BJ)": 2.152}, {"member": "Ba(OtBu)2", "PBE0-D3(BJ)": 2.252}, {"member": "Zn(OtBu)2", "PBE0-D3(BJ)": 1.758}, {"member": "Cd(OtBu)2", "PBE0-D3(BJ)": 1.966}, {"member": "Ge(OtBu)2", "PBE0-D3(BJ)": 1.8}, {"member": "Sn(OtBu)2", "PBE0-D3(BJ)": 1.991}, {"member": "Pb(OtBu)2", "PBE0-D3(BJ)": 2.103}, {"member": "S(OtBu)2", "PBE0-D3(BJ)": 1.627}, {"member": "Se(OtBu)2", "PBE0-D3(BJ)": 1.778}, {"member": "Te(OtBu)2", "PBE0-D3(BJ)": 1.945}]}]}